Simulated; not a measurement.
{"material": "amorphous Dy₂Mg₂O₅ on GaN", "family": "amorphous insulators on GaN and silicon carbide", "design": {"channel": "GaN", "host": "Dy", "guest": "Mg", "share": 0.5, "nitrogen": 0}, "what": "one cell of amorphous Dy₂Mg₂O₅", "formula": "Dy24Mg24O60", "method": "Quenched from the melt with the learned potential PET-MAD, which also gave the vibrations, and relaxed with its cell in r²SCAN (our DFT code). The gap with vibrations is from one snapshot, so its difference from the gap at rest is noisy. A gap is at Γ. It passes over one filled level for every 20 anions, and up to as many empty ones that are spread over fewer than ten atoms. The optical permittivity is from r²SCAN in VASP.", "check_against_measurements": {"summary": "Barriers for holes were compared with 18 photoemission values from three groups, mostly of simple oxides on GaN. A change of insulator within one group's values was 0.63 eV off, against 1.03 eV for predicting no change, but among the metal oxides alone it was hardly better than predicting no change. Barriers for electrons failed the same check (1.6 eV off, no better than no change), and oxynitrides, the interface's own dipole and the other properties are unchecked.", "properties": {"barrier for holes": {"bar": "missed, with an error in a change of 0.63 eV, where 0.5 was allowed and predicting no change gives 1.03", "least_change_taken_as_resolved": "0.65 eV"}}, "failed": {"barrier for electrons": "an error in a change of 1.63 eV, against a bar of 0.50 and 1.60 for predicting no change"}}, "known_limit": "Against 12 measured cases on GaN and SiC, ten of this method's conduction edges were within about 0.8 eV, as often high as low. MgO's was about 3 eV too low, and that of an oxide of Al and Ti 1.5 eV too high. So a change in the barrier for electrons between insulators was no better than predicting none. Where our DFT code holds a lanthanide's 4f shell in the core, it uses pslibrary's PAW files with an added f projector. That projector was set by agreement with VASP, so a repeat in VASP isn't wholly independent.", "caveats": ["The learned potential treated Dy as Y. DFT has Dy with its 4f shell in the core, so the edges leave out any 4f levels.", "By our own rule, a cell is partly crystallised if its cations' strongest Bragg peak is over half a perfect crystal's. Glassy ones have 0.15 to 0.4 of it, and some lie between.", "The hybrid's gaps of these glasses can miss those of real films by about 2 eV either way. Silica's is 9.9 eV against a measured 8.9 (Afanas'ev and Stesmans, 2000), and MgO's barriers on GaN are 2.3 eV for holes and 0.1 for electrons, against a measured 1.2 and 2.8 (Supardan and colleagues, 2019)."], "quench_ps": 13.8, "partly_crystallised": false, "density_g_cm3": 6.257, "optical_permittivity_zz": 3.483, "gap_ev": {"r2scan": 3.942, "hse06": 4.891, "dielectric_dependent_pbe0": 5.957, "dielectric_dependent_pbe0_with_vibrations": 5.562}, "cations": {"Dy": {"anions_around": 6.25, "median_bond_angstrom": 2.276}, "Mg": {"anions_around": 4.417, "median_bond_angstrom": 1.995}}, "largest_force_left_ev_angstrom": 0.014, "structure_from_learned_potential": {"lattice_angstrom": [[11.333, 0.0, 0.0], [0.0, 11.333, 0.0], [0.0, 0.0, 11.333]], "sites_fractional": [["Mg", 0.8588, 0.0945, 0.7929], ["Dy", 0.7215, 0.2514, 0.2735], ["Mg", 0.257, 0.4421, 0.9567], ["O", 0.1304, 0.472, 0.8276], ["Dy", 0.2252, 0.2459, 0.2327], ["O", 0.1352, 0.7596, 0.0213], ["Dy", 0.0172, 0.4486, 0.2123], ["Mg", 0.4102, 0.85, 0.9284], ["O", 0.1326, 0.3777, 0.3546], ["O", 0.4225, 0.6523, 0.3056], ["O", 0.3761, 0.8109, 0.0938], ["Mg", 0.413, 0.7644, 0.4365], ["O", 0.7766, 0.252, 0.7862], ["O", 0.5392, 0.2095, 0.6621], ["O", 0.258, 0.8154, 0.4929], ["O", 0.1277, 0.1267, 0.3756], ["Mg", 0.7823, 0.4403, 0.4615], ["Mg", 0.5333, 0.356, 0.7674], ["Dy", 0.266, 0.5099, 0.4005], ["Mg", 0.7715, 0.7118, 0.0856], ["Dy", 0.8572, 0.7021, 0.3405], ["Dy", 0.9279, 0.1846, 0.0287], ["O", 0.6573, 0.3286, 0.4511], ["O", 0.8994, 0.1069, 0.5159], ["Mg", 0.464, 0.5645, 0.6413], ["O", 0.384, 0.121, 0.4782], ["O", 0.306, 0.2962, 0.051], ["Dy", 0.0222, 0.5929, 0.9447], ["Dy", 0.2645, 0.9919, 0.3941], ["O", 0.5299, 0.2245, 0.241], ["O", 0.207, 0.0031, 0.686], ["O", 0.9813, 0.7576, 0.4913], ["O", 0.1463, 0.7632, 0.7549], ["O", 0.1739, 0.5446, 0.5671], ["O", 0.1361, 0.6206, 0.2962], ["Mg", 0.5413, 0.8111, 0.7163], ["O", 0.8672, 0.3597, 0.5852], ["Dy", 0.0111, 0.0358, 0.2511], ["O", 0.3635, 0.3759, 0.2988], ["Dy", 0.7524, 0.4588, 0.0507], ["Mg", 0.5763, 0.0562, 0.7602], ["O", 0.6497, 0.0888, 0.4116], ["O", 0.1422, 0.5113, 0.0729], ["Mg", 0.6773, 0.2373, 0.929], ["O", 0.0919, 0.2886, 0.6384], ["Mg", 0.5031, 0.8135, 0.2073], ["Dy", 0.7237, 0.9505, 0.2886], ["O", 0.5355, 0.137, 0.9154], ["O", 0.8348, 0.0981, 0.2281], ["O", 0.7503, 0.8408, 0.4491], ["O", 0.9372, 0.9329, 0.7607], ["Dy", 0.9474, 0.3633, 0.7687], ["Mg", 0.2766, 0.8443, 0.6662], ["O", 0.8985, 0.8602, 0.2393], ["O", 0.5831, 0.9667, 0.156], ["O", 0.8792, 0.5926, 0.1618], ["O", 0.7305, 0.0224, 0.685], ["O", 0.3844, 0.5378, 0.0479], ["O", 0.8943, 0.7749, 0.9783], ["O", 0.6343, 0.4569, 0.2059], ["Mg", 0.5265, 0.0062, 0.4971], ["Dy", 0.3459, 0.1524, 0.9364], ["Mg", 0.6221, 0.0141, 0.0025], ["O", 0.7569, 0.2676, 0.0777], ["Dy", 0.4734, 0.3782, 0.1333], ["Dy", 0.2437, 0.4028, 0.685], ["Dy", 0.104, 0.9101, 0.8678], ["O", 0.4191, 0.7267, 0.804], ["O", 0.0469, 0.2447, 0.1627], ["O", 0.5077, 0.7138, 0.566], ["O", 0.465, 0.9596, 0.6569], ["O", 0.7811, 0.0483, 0.9428], ["O", 0.3093, 0.0674, 0.2051], ["Dy", 0.7311, 0.2062, 0.5876], ["Mg", 0.6757, 0.7137, 0.5396], ["Dy", 0.7798, 0.8626, 0.8525], ["Mg", 0.7447, 0.5973, 0.7766], ["O", 0.1509, 0.884, 0.2664], ["O", 0.3868, 0.4549, 0.8041], ["O", 0.9136, 0.5687, 0.7648], ["Mg", 0.1314, 0.1503, 0.7276], ["O", 0.72, 0.7553, 0.7014], ["O", 0.8791, 0.3697, 0.3341], ["O", 0.6959, 0.6271, 0.9495], ["O", 0.5855, 0.3882, 0.9482], ["O", 0.9241, 0.4122, 0.9718], ["Dy", 0.0461, 0.6514, 0.6465], ["Dy", 0.8693, 0.9302, 0.5743], ["Dy", 0.26, 0.6582, 0.139], ["Mg", 0.0016, 0.8298, 0.1036], ["O", 0.7221, 0.5941, 0.4287], ["O", 0.4602, 0.914, 0.359], ["O", 0.0077, 0.171, 0.8466], ["O", 0.292, 0.2164, 0.7674], ["O", 0.2825, 0.9724, 0.9386], ["O", 0.0512, 0.9964, 0.0633], ["Dy", 0.0075, 0.2693, 0.4666], ["Dy", 0.4746, 0.2893, 0.4423], ["O", 0.667, 0.7413, 0.2225], ["O", 0.5804, 0.8992, 0.8776], ["Dy", 0.5034, 0.5775, 0.9029], ["Mg", 0.2389, 0.9322, 0.1101], ["Mg", 0.126, 0.7636, 0.3904], ["Mg", 0.5968, 0.595, 0.2995], ["Mg", 0.4775, 0.0642, 0.2476], ["Mg", 0.359, 0.1028, 0.6514], ["O", 0.3926, 0.4369, 0.5448], ["O", 0.6037, 0.5151, 0.7273]]}, "structure_after_r2scan": {"lattice_angstrom": [[11.295, 0.072, 0.176], [0.072, 11.436, -0.181], [0.176, -0.181, 11.189]], "sites_fractional": [["Mg", 0.8672, 0.082, 0.7879], ["Dy", 0.722, 0.2415, 0.2713], ["Mg", 0.2609, 0.4431, 0.9589], ["O", 0.1291, 0.4723, 0.8345], ["Dy", 0.228, 0.2494, 0.2279], ["O", 0.1329, 0.7599, 0.0358], ["Dy", 0.0059, 0.4282, 0.1917], ["Mg", 0.4015, 0.8456, 0.9233], ["O", 0.1216, 0.3872, 0.3432], ["O", 0.4292, 0.6657, 0.2955], ["O", 0.3741, 0.8143, 0.0912], ["Mg", 0.4094, 0.7687, 0.436], ["O", 0.801, 0.2444, 0.7905], ["O", 0.5482, 0.2085, 0.674], ["O", 0.2532, 0.8073, 0.5024], ["O", 0.1468, 0.1465, 0.3786], ["Mg", 0.7771, 0.4376, 0.4587], ["Mg", 0.5276, 0.3578, 0.7713], ["Dy", 0.2468, 0.5152, 0.4056], ["Mg", 0.7723, 0.7079, 0.08], ["Dy", 0.8621, 0.6969, 0.3402], ["Dy", 0.9257, 0.1514, 0.0364], ["O", 0.6549, 0.325, 0.453], ["O", 0.9173, 0.0991, 0.4809], ["Mg", 0.4553, 0.5726, 0.6507], ["O", 0.3997, 0.135, 0.475], ["O", 0.3071, 0.3021, 0.0476], ["Dy", 0.0232, 0.5956, 0.9572], ["Dy", 0.2609, 0.0028, 0.4359], ["O", 0.5271, 0.2239, 0.2438], ["O", 0.2234, 0.0214, 0.6315], ["O", 0.9764, 0.7582, 0.4955], ["O", 0.1487, 0.7733, 0.7593], ["O", 0.142, 0.5231, 0.5734], ["O", 0.1416, 0.6383, 0.3044], ["Mg", 0.5378, 0.8113, 0.7119], ["O", 0.8633, 0.363, 0.5853], ["Dy", 0.0122, 0.0465, 0.2791], ["O", 0.3581, 0.3864, 0.2966], ["Dy", 0.7498, 0.4545, 0.0465], ["Mg", 0.5816, 0.0514, 0.762], ["O", 0.6667, 0.0862, 0.4142], ["O", 0.1446, 0.5147, 0.0795], ["Mg", 0.682, 0.231, 0.9247], ["O", 0.0849, 0.2801, 0.652], ["Mg", 0.4999, 0.815, 0.2068], ["Dy", 0.7272, 0.9454, 0.2848], ["O", 0.534, 0.136, 0.9225], ["O", 0.8356, 0.0885, 0.2109], ["O", 0.7416, 0.837, 0.4482], ["O", 0.9317, 0.91, 0.7456], ["Dy", 0.9475, 0.376, 0.769], ["Mg", 0.2706, 0.8588, 0.6708], ["O", 0.9115, 0.8641, 0.2674], ["O", 0.5842, 0.9642, 0.158], ["O", 0.8845, 0.596, 0.1539], ["O", 0.7378, 0.027, 0.6765], ["O", 0.3893, 0.5363, 0.0527], ["O", 0.8952, 0.7873, 0.9838], ["O", 0.632, 0.458, 0.2045], ["Mg", 0.5332, 0.0107, 0.4905], ["Dy", 0.3417, 0.1406, 0.9508], ["Mg", 0.617, 0.0107, 0.0021], ["O", 0.7607, 0.2649, 0.0748], ["Dy", 0.4741, 0.3758, 0.1295], ["Dy", 0.2396, 0.399, 0.6904], ["Dy", 0.0812, 0.9091, 0.8868], ["O", 0.4239, 0.7176, 0.8017], ["O", 0.0472, 0.2347, 0.1608], ["O", 0.5025, 0.7122, 0.5621], ["O", 0.4713, 0.9642, 0.6531], ["O", 0.7774, 0.0389, 0.9361], ["O", 0.3171, 0.0812, 0.1557], ["Dy", 0.7334, 0.2057, 0.5853], ["Mg", 0.6699, 0.7112, 0.5349], ["Dy", 0.7771, 0.8535, 0.8477], ["Mg", 0.7411, 0.594, 0.7683], ["O", 0.1589, 0.9094, 0.2886], ["O", 0.3826, 0.4574, 0.8083], ["O", 0.9132, 0.5743, 0.7703], ["Mg", 0.1412, 0.1418, 0.7298], ["O", 0.7124, 0.7478, 0.6977], ["O", 0.8745, 0.3604, 0.3292], ["O", 0.6983, 0.6248, 0.9464], ["O", 0.5911, 0.3864, 0.944], ["O", 0.9311, 0.4179, 0.9792], ["Dy", 0.0422, 0.6647, 0.6522], ["Dy", 0.8688, 0.9284, 0.5582], ["Dy", 0.2636, 0.6601, 0.1458], ["Mg", 0.9975, 0.8317, 0.1193], ["O", 0.7237, 0.5911, 0.4233], ["O", 0.4493, 0.9223, 0.361], ["O", 0.0253, 0.1086, 0.8567], ["O", 0.293, 0.2147, 0.7766], ["O", 0.2705, 0.9621, 0.9151], ["O", 0.0491, 0.9905, 0.081], ["Dy", 0.013, 0.2808, 0.4691], ["Dy", 0.4705, 0.3046, 0.4335], ["O", 0.673, 0.745, 0.2211], ["O", 0.576, 0.899, 0.8719], ["Dy", 0.5058, 0.5787, 0.9058], ["Mg", 0.2333, 0.9326, 0.1144], ["Mg", 0.1231, 0.7806, 0.3944], ["Mg", 0.5977, 0.6016, 0.2949], ["Mg", 0.4664, 0.0648, 0.2408], ["Mg", 0.3793, 0.1198, 0.6522], ["O", 0.3809, 0.4479, 0.5476], ["O", 0.6, 0.5111, 0.7246]]}, "run_times": ["r²SCAN and HSE06 on the channel's crystal in our DFT code (4 atoms): 11 s on 16 vCPUs (Intel Xeon).", "melt, quench and vibrations of the glass with PET-MAD, 6 runs (108 atoms): 1,722 to 2,283 s each on 4 vCPUs (AMD EPYC).", "r²SCAN relaxation of the glass in our DFT code, 6 runs (108 atoms): 106 to 347 s each on 16 vCPUs (AMD EPYC, Intel Xeon).", "levels of the glass in our DFT code, once with HSE06 and twice with dielectric-dependent PBE0, 6 runs (108 atoms): 247 to 714 s each on 16 vCPUs (AMD EPYC, Intel Xeon).", "melt and quench of the insulator on the channel with PET-MAD, 10 runs (294 atoms): 1,310 to 3,561 s each on 16 vCPUs (AMD EPYC).", "r²SCAN relaxation of the stack in our DFT code, 10 runs (384 atoms): 302 to 1,383 s each on 16 vCPUs (AMD EPYC, Intel Xeon)."]}